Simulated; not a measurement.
{"formula": "LiCd2(SeO3)2(OH)", "space_group": "P2_1/c", "property": "electric field gradients and quadrupole couplings", "method": {"name": "r²SCAN", "program": "dft", "known_error": "In our tests on 74 crystals, 83 quadrupole couplings of various elements lay typically 10% from the measured ones, and within 25% four times in five, though small ones can be far off."}, "notes": ["The gradients are for atoms at rest. Vzz is the tensor's principal value of largest size. A coupling is the size of eQVzz/h, for the isotope's tabulated quadrupole moment Q (Stone, IAEA, INDC(NDS)-0833, 2021). A site's number counts its element's sites in the structure's order.", "Our tests had no ²H. Where water or a CH₃, NH₃ or NH₄ group turns, a measured coupling is an average, and can be far smaller.", "The remaining notes are on the crystal's structure and ground state.", "The gap in r²SCAN is typically 20 to 30% too narrow, by our tests."], "structure": {"cell": {"a": 5.81, "b": 10.278, "c": 11.509, "beta": 90.32}, "sites": [["Li", "4e", 0.127, 0.1895, 0.1393], ["Cd", "4e", 0.1214, 0.6018, 0.1039], ["Cd", "4e", 0.3519, 0.6187, 0.7936], ["H", "4e", 0.3282, 0.0867, 0.4508], ["Se", "4e", 0.12, 0.0893, 0.8452], ["Se", "4e", 0.3984, 0.6661, 0.4972], ["O", "4e", 0.0182, 0.2243, 0.7762], ["O", "4e", 0.1211, 0.0034, 0.168], ["O", "4e", 0.1374, 0.7311, 0.4612], ["O", "4e", 0.2252, 0.0137, 0.4386], ["O", "4e", 0.2941, 0.0176, 0.7435], ["O", "4e", 0.4275, 0.2509, 0.0937], ["O", "4e", 0.4425, 0.747, 0.6252]], "relaxed_in": "r²SCAN", "starting_structure": "a measured one from the Crystallography Open Database"}, "values": {"sites": {"Li": {"Vzz_1e21_V_per_m2": 0.069, "asymmetry": 0.74, "Vzz_axis": "at 55° to its shortest bond (to O)", "isotope": "7Li", "quadrupole_coupling_size_MHz": 0.067, "highest_NQR_line_MHz": 0.037}, "Cd1": {"Vzz_1e21_V_per_m2": -3.61, "asymmetry": 0.64}, "Cd2": {"Vzz_1e21_V_per_m2": 8.87, "asymmetry": 0.2}, "H": {"Vzz_1e21_V_per_m2": 4.15, "asymmetry": 0.02, "isotope": "2H", "quadrupole_coupling_size_MHz": 0.287, "highest_NQR_line_MHz": 0.217}, "Se1": {"Vzz_1e21_V_per_m2": -35.6, "asymmetry": 0.05}, "Se2": {"Vzz_1e21_V_per_m2": -34.7, "asymmetry": 0.06}, "O1": {"Vzz_1e21_V_per_m2": 13.8, "asymmetry": 0.18, "isotope": "17O", "quadrupole_coupling_size_MHz": 8.51, "highest_NQR_line_MHz": 2.54}, "O2": {"Vzz_1e21_V_per_m2": 13.7, "asymmetry": 0.15, "isotope": "17O", "quadrupole_coupling_size_MHz": 8.46, "highest_NQR_line_MHz": 2.53}, "O3": {"Vzz_1e21_V_per_m2": 13.5, "asymmetry": 0.11, "isotope": "17O", "quadrupole_coupling_size_MHz": 8.37, "highest_NQR_line_MHz": 2.5}, "O4": {"Vzz_1e21_V_per_m2": 9.85, "asymmetry": 0.17, "isotope": "17O", "quadrupole_coupling_size_MHz": 6.09, "highest_NQR_line_MHz": 1.82}, "O5": {"Vzz_1e21_V_per_m2": 13.1, "asymmetry": 0.44, "isotope": "17O", "quadrupole_coupling_size_MHz": 8.12, "highest_NQR_line_MHz": 2.35}, "O6": {"Vzz_1e21_V_per_m2": 13.1, "asymmetry": 0.38, "isotope": "17O", "quadrupole_coupling_size_MHz": 8.14, "highest_NQR_line_MHz": 2.38}, "O7": {"Vzz_1e21_V_per_m2": 13.2, "asymmetry": 0.24, "isotope": "17O", "quadrupole_coupling_size_MHz": 8.17, "highest_NQR_line_MHz": 2.42}}}, "ground_state": {"method": "r²SCAN", "program": "dft", "energy_above_hull_meV_per_atom": 0, "magnetic_order": "none"}, "run_times": {"this_property": ["r²SCAN single point with electric field gradients (52 atoms, 60 k-points): 30 s on 16 vCPUs (AMD EPYC)."]}}